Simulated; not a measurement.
{"formula": "MgInGaSe4", "space_group": "I-4", "property": "orbital make-up of the electronic states", "method": {"name": "r²SCAN+rVV10, with Löwdin's projections of the states", "program": "our DFT code", "known_error": "In our tests on 61 crystals, our DFT code and VASP agreed within 0.05 eV on a centre and 1 point on a share nine times in ten, but another choice of orbitals often changes a share by 10 to 60% of itself, and typically moves a centre by 0.1 eV, or by 0.3 for an early metal's d and 0.7 for a metal's p."}, "notes": ["Our DFT code projects the states on free atoms' orbitals, made orthogonal by Löwdin's method, and our own script averages over energy, so counts and shares are approximate.", "A shell's centre is the mean energy of the middle 80% of its filled states, over all its element's atoms, and its marks are the means around their 10% and 90% points. Its count includes its share of the bonds, so a formally empty shell has one too.", "Energies are from the valence-band top, and states are counted down to −17 eV. A shell may have gaps between its marks, so its centre is a mean and needn't be a level. Weight in a distant band can pull a mark far out, and the centre too.", "The shares of the highest filled and the lowest empty state are means over any states that are degenerate with them. Those within 0.3 eV can differ, since a flatter band nearby can outweigh that state.", "The rest of the states lies in shells that aren't named, such as most elements' outer s, or in no orbital, as between the atoms. Most metals' empty p shells aren't projected on, so their neighbours' counts and shares take in part of that weight.", "These states are calculated without spin–orbit coupling, which would split In 5p and Se 4p.", "The remaining notes are on the crystal's structure and ground state.", "The gap in r²SCAN+rVV10 is typically 20 to 30% too narrow, by our tests."], "structure": {"cell": {"a": 5.708, "c": 11.333}, "sites": [["Mg", "2a", 0, 0, 0], ["In", "2c", 0, 0.5, 0.25], ["Ga", "2b", 0, 0, 0.5], ["Se", "8g", 0.2142, 0.2604, 0.629]], "relaxed_in": "r²SCAN+rVV10", "starting_structure": "a calculated one, made by putting other elements into a structure from the Materials Project or the Crystallography Open Database and relaxing it with the learned potential PET-OMat"}, "values": {"filled_shells": {"In 5s": {"electrons_per_atom": 1.0, "centre_eV": -5.68, "lower_mark_eV": -12.2, "upper_mark_eV": -3.6}, "In 5p": {"electrons_per_atom": 1.6, "centre_eV": null, "lower_mark_eV": null, "upper_mark_eV": -1.1}, "Ga 4s": {"electrons_per_atom": 1.0, "centre_eV": -6.87, "lower_mark_eV": -12.8, "upper_mark_eV": -4.5}, "Ga 4p": {"electrons_per_atom": 1.8, "centre_eV": null, "lower_mark_eV": null, "upper_mark_eV": -1.5}, "Se 4p": {"electrons_per_atom": 4.7, "centre_eV": -1.93, "lower_mark_eV": -4.6, "upper_mark_eV": -0.5}}, "shares_within_0.3_eV_of_the_valence_band_top_percent": {"Se 4p": 94, "Ga 4p": 1, "In 5p": 1, "the rest": 4}, "shares_within_0.3_eV_of_the_conduction_band_bottom_percent": {"Se 4p": 34, "In 5s": 23, "Ga 4s": 12, "In 5p": 1, "the rest": 30}, "shares_of_the_highest_filled_state_percent": {"Se 4p": 95, "Ga 4p": 1, "In 5p": 1, "the rest": 3}, "shares_of_the_lowest_empty_state_percent": {"Se 4p": 29, "In 5s": 23, "Ga 4s": 13, "the rest": 35}}, "ground_state": {"method": "r²SCAN+rVV10", "program": "our DFT code", "energy_above_hull_meV_per_atom": 6, "magnetic_order": "none"}, "notes_on_the_results": {"notes": ["Part of In 5p lies far down, among the s bands, which pull its lower mark down to −12.3 eV, and can pull its centre too, which comes out at −4.78 eV, so neither is given as a value.", "Part of Ga 4p lies far down, among the s bands, which pull its lower mark down to −12.2 eV, and can pull its centre too, which comes out at −5.27 eV, so neither is given as a value."]}, "run_times": {"this_property": ["Our DFT code, r²SCAN+rVV10 single point with density of states (7 atoms, 5×5×5 k-mesh, 11×11×11 k-mesh for the density of states): 25 s on 16 vCPUs (AMD EPYC)."]}}